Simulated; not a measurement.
{"property": "capture of carriers at a defect's level", "host": "monoclinic HfO₂", "formula": "HfO2", "space_group": "P2_1/c", "defect": "a vacancy of Hf next to a vacancy of O", "symbol": "v_Hf–v_O", "level": "(-2/-3)", "lies_on": "site 2 of O's 2 kinds (3 Hf at a mean 2.08 Å in the crystal)", "method": "Every value is calculated by DFT, and not measured, in our plane-wave PAW DFT code. Each is under its method's name: the screened hybrid HSE06; DD-r²SCAN, which is r²SCAN with a share of 1/ε∞ = 0.22 of unscreened exact exchange; the middle-range hybrid HISS; or plain r²SCAN, whose gap is too narrow. The cell has 144 sites, on r²SCAN's lattice, with one mean-value k-point and smooth cutoffs centred on 510 eV (HSE06 and HISS) and 540 eV (DD-r²SCAN and r²SCAN). Each charge's start came from a search of many sites, shapes and spins in r²SCAN and HSE06, on an earlier build. HSE06 relaxed those starts. To find two states that a downhill path joins, one charge's structure is then given the other charge and relaxed. Each method relaxed both states at those spins, and followed each along the line through the minima, with closed shells kept unpolarised. Lower electronic states were searched for at both minima's structures, and not at the other points. The points take a looser SCF tolerance than the default, which moved a test's energy by under 0.2 meV. Where the carrier leaves its orbital on the defect, the difference of the two curves is extended as a straight line. Levels have Kumagai and Oba's correction (Phys. Rev. B 89, 195205), and count from that method's own band edges. The ions beyond the cell are added, as a second vibration that a point charge displaces, to the relaxation energies, Huang–Rhys factors, light, barriers and cross-sections. Cross-sections follow Alkauskas, Yan and Van de Walle (Phys. Rev. B 90, 075202), on each method's anharmonic curves. All take HSE06's electron–phonon coupling with the bands within 26 meV of the edge, uncorrected for the cell's charge, and a point charge's Sommerfeld factor at HSE06's harmonic mean mass. That analysis is by our own code. There is no spin–orbit coupling, dispersion term, vibrational entropy or narrowing of the gap by vibrations.", "lab_check": {"result": "This kind missed most of the marks that were set before it was compared with measurements. Only its levels passed. The figures are HSE06's, mostly for Si, Ge and GaN, and no gate oxide or silicon nitride was checked.", "levels": "Passed in HSE06 and DD-r²SCAN, and missed in the other two. 55 of 57 were found, and missed by 0.13 eV on average (10% of the gap), and by up to 0.67. DD-r²SCAN's missed by 0.13, HISS's by 0.18 and r²SCAN's by 0.28. Differences within a host missed by 0.14 eV, which is 90% of their mean size, though those over 0.2 eV had the right sign in 93% of pairs. The only three in oxides (Ga₂O₃ and ZnO) were all about 0.4 eV too shallow (34 to 71% of their depth). HSE06's gaps of GaN and AlN are 8% too narrow, and the other hybrids' 5 to 16% too wide. Oxides' gaps may be further off.", "relaxation_energies": "Missed. 20 were too large by 0.17 eV on average (53% of the measured mean), as an offset and not a factor, and the other hybrids' were larger still. In GaN about 0.07 eV of that comes from how the measured ones are defined. Changes within a host were good to 28%, and those over 0.1 eV had the right sign in 96% of pairs. Ten phonon energies were 37% too low, largely as they leave out the ions beyond the cell.", "light": "Missed. All 16 energies were too low, by 0.45 eV on average (17%; DD-r²SCAN's missed by 12% and HISS's by 11%) and by up to 1.3 in ZnO, though changes over 0.2 eV within a host all had the right sign. Ten widths in GaN were within 11% on average, but their order was unreliable.", "cross_sections": "Missed badly. 30 of 44 got a value. The 16 that release under three times their relaxation energy were off by a median factor of 10, and by up to 10⁵. The other 14 were off by a median factor of about 6,000, and by up to 10¹⁰ or more, nearly all too low, as were all 7 at attractive centres.", "barriers": "Missed. The cross-sections' own had a value for only 11, which missed by 0.02 eV on average, or as much as their size. Of the 16 classical barriers on the curves, 8 were under 0.1 eV, and the rest were 0.12 to 2.3 eV. So a high barrier or a small cross-section here doesn't show that the real capture is slow."}, "known_error": "A random sample, of 69 levels of 25 defects, was repeated in HSE06 in a cell about twice as large, at one k-point. In gaps over 2 eV the levels moved by 0.3% of the gap on average, the relaxation energies by 1.5% of their mean and the barriers by 5% of theirs. In narrower gaps those were 1.3%, 7% and 27%, the last mostly in a few cases. Cross-sections typically moved under twofold, but at worst by over 10⁵ (in Ge). By the later, fuller set of those repeats, about one in nine distances between the minima, and one in seven Huang–Rhys factors, moved by 10% or more. Searching 26 crossings in all coordinates changed their barriers by about 20% of their mean, and lowered 5 by over 0.1 eV. In a small cell, VASP's HSE06 repeated 172 sums of the two relaxation energies to 0.3% of their mean in the wider gaps, and to 0.5% in the narrower. In one more it ended in another electronic state, and was 55% higher. A barrier that rests on an extended curve is rough. Searching 61 defects again, with three times the random moves, found a lower state at 7 of their 183 stable charges (4%).", "definitions": "Q is the mass-weighted distance along the straight line from the higher charge's minimum (x = 0) to the lower's (x = 1). A charge's relaxation energy is its energy at the other's structure above its own minimum. Its phonon energy is from the cell's curvature along Q about that minimum, and its Huang–Rhys factor counts the phonons in its relaxation. A barrier on the curves is the least classical energy at which the two states meet, with the carrier at its band's edge. Tunnelling or a crossing off the line can make a real activation energy far lower, and a repulsive centre's field adds to it. Marcus's is (released − λ)²/4λ, for the mean relaxation energy λ, where the two are within twofold. A capture is inverted if it releases more than the final charge's relaxation energy. Light's energies are vertical ones, between the level and that band's edge. They're given where they lie in the gap and both charges keep the carrier on the defect, and don't show that it glows. A width is at half height, for a Gaussian. It takes one vibration along the line for all those in the cell, and so is narrower than they would give wherever soft and stiff ones both take part. A cross-section is for direct capture by many phonons alone, into one final structure, and is the coefficient over √(3kT/m), with the density-of-states mass. It leaves out capture through excited or hydrogen-like states, other vibrations, Auger capture and light, so a real one can be far larger. The carrier is taken to be in its band, though many oxides trap holes by themselves. A host's atom between the sites, with an empty site beside it, has sometimes just swung aside by about 1 Å, with its bonds whole. A small v is a vacancy.", "notes_with_values_in_HSE06_unless_they_name_another_method": ["In this host HSE06 traps a hole with no defect, about 0.11 eV from its band's edge. So a defect binds one only by as much as its level is deeper than that.", "Some of these results are doubtful; see the notes after them."], "band_gap_eV": {"HSE06": 5.72, "DD-r²SCAN": 6.58, "HISS": 6.58, "r²SCAN": 4.59}, "level_above_valence_band_eV": {"HSE06": 5.26, "DD-r²SCAN": 5.66, "HISS": 5.91, "r²SCAN": 4.39}, "distance_between_the_minima_u½Å": {"HSE06": 3.89, "DD-r²SCAN": 3.91, "HISS": 3.93, "r²SCAN": 3.83}, "longest_move_of_an_atom_Å": {"HSE06": 0.36, "DD-r²SCAN": 0.36, "HISS": 0.36, "r²SCAN": 0.35}, "part_of_each_relaxation_energy_from_ions_beyond_the_cell_eV": 0.28, "states": [{"charge": -2, "net_spin_μB": 0, "structure_in_HSE06": "A 7-fold site of Hf is empty. A 3-fold site of O is empty. The two empty sites are 2.05 Å apart.", "relaxation_energy_eV": {"HSE06": 1.46, "DD-r²SCAN": 1.51, "HISS": 1.56, "r²SCAN": 1.38}, "phonon_energy_meV": {"HSE06": 26, "DD-r²SCAN": 26, "HISS": 27, "r²SCAN": 25}, "Huang_Rhys_factor": {"HSE06": 49.0, "DD-r²SCAN": 50.0, "HISS": 52.0, "r²SCAN": 47.0}}, {"charge": -3, "net_spin_μB": 1, "structure_in_HSE06": "A 7-fold site of Hf is empty. A 3-fold site of O is empty. The two empty sites are 2.05 Å apart.", "relaxation_is_a_rough_one_from_an_extended_curve_in": "HSE06, DD-r²SCAN, HISS and r²SCAN", "relaxation_energy_eV": {"HSE06": 1.33, "DD-r²SCAN": 1.42, "HISS": 1.47, "r²SCAN": 1.18}, "phonon_energy_meV": {"HSE06": 26, "DD-r²SCAN": 26, "HISS": 27, "r²SCAN": 25}, "Huang_Rhys_factor": {"HSE06": 44.0, "DD-r²SCAN": 46.0, "HISS": 47.0, "r²SCAN": 39.0}}], "electron_capture": {"reaction": "v_Hf–v_O(-2) + e⁻ → v_Hf–v_O(-3)", "centre": "repulsive", "energy_released_eV": {"HSE06": 0.46, "DD-r²SCAN": 0.92, "HISS": 0.67, "r²SCAN": 0.19}, "barrier_rests_on_an_extended_curve_in": "DD-r²SCAN", "barrier_on_the_curves_eV": {"DD-r²SCAN": 0.05}, "Marcus's_barrier_eV": {"HSE06": 0.16, "DD-r²SCAN": 0.05, "HISS": 0.12, "r²SCAN": 0.23}, "absorbed_light_that_frees_the_carrier_eV": {"HSE06": 1.92, "DD-r²SCAN": 2.44, "HISS": 2.23, "r²SCAN": 1.57}, "direct_multiphonon_cross_section_at_300_K_cm²": {"HSE06": 1.2e-21, "DD-r²SCAN": 9.4e-20, "HISS": 5.9e-21, "r²SCAN": 4.1e-23}, "its_range_among_the_hybrids_in_decades": 1.9, "in_HSE06": {"coupling_eV_per_u½Å": 0.01, "coupling_taken_at": "v_Hf–v_O(-3)", "Sommerfeld_factor_at_300_K": 0.00016, "coefficient_at_300_K_cm³_per_s": 1.1e-14, "cross_section_cm²": {"150 K": 3.2e-24, "450 K": 1.7e-20}, "its_activation_energy_near_300_K_eV": 0.19}}, "hole_capture": {"reaction": "v_Hf–v_O(-3) + h⁺ → v_Hf–v_O(-2)", "centre": "attractive", "energy_released_eV": {"HSE06": 5.26, "DD-r²SCAN": 5.66, "HISS": 5.91, "r²SCAN": 4.39}, "barrier_on_the_curves_eV": {"HSE06": "over 2.5", "DD-r²SCAN": "over 2.5", "HISS": "over 2.5"}, "Marcus's_barrier_eV": {"HSE06": "over 2.5", "DD-r²SCAN": "over 2.5", "HISS": "over 2.5", "r²SCAN": 1.88}, "emitted_light_eV": {"HSE06": 3.8, "DD-r²SCAN": 4.14, "HISS": 4.34, "r²SCAN": 3.01}, "its_width_at_0_K_eV": {"HSE06": 0.54, "DD-r²SCAN": 0.55, "HISS": 0.56, "r²SCAN": 0.53}, "doubts_on_the_cross_section": "In HSE06 the capture releases over three times its relaxation energy, where one vibration gives far too little, and other routes usually take over. An attractive centre often captures much faster through its hydrogen-like states.", "direct_multiphonon_cross_section_at_300_K_cm²": {"HSE06": "under 1e-24", "DD-r²SCAN": "under 1e-24", "HISS": "under 1e-24", "r²SCAN": "under 1e-24"}, "in_HSE06": {"coupling_eV_per_u½Å": 0.0045, "coupling_taken_at": "v_Hf–v_O(-3)", "Sommerfeld_factor_at_300_K": 45.0}}, "agreement_between_methods": {"the_level_lies": {"in the gap's upper half": "HSE06, DD-r²SCAN, HISS and r²SCAN"}, "the_lower_barrier_on_the_curves_is": {"the electron's": "HSE06, DD-r²SCAN, HISS and r²SCAN"}, "the_electron's_capture_is": {"not inverted": "HSE06, DD-r²SCAN, HISS and r²SCAN"}, "the_hole's_capture_is": {"inverted": "HSE06, DD-r²SCAN, HISS and r²SCAN"}, "range_of_λ_among_the_hybrids_as_percent_of_its_mean": 8}, "atoms_in_HSE06": {"orbital_that_takes_the_carrier": "By Löwdin's projections at x = 0.5 and one k-point, which can make like atoms differ, it has 38% on Hf1 (mostly d) and 33% on Hf2 (mostly d), and 5% on the half of the atoms that is furthest from the defect.", "bonds_and_near_distances_that_change_most_Å_from_-2_to_-3": ["Hf2–Hf1 3.787 → 3.468", "Hf4–O2 2.404 → 2.156", "Hf1–O13 2.036 → 2.207", "Hf2–O12 2.044 → 2.149", "Hf2–O2 2.137 → 2.235", "O2–Hf3 2.339 → 2.254", "Hf2–O11 2.247 → 2.312", "O3–O1 2.950 → 2.984", "O4–O1 3.777 → 3.806"], "shortest_distances_between_a_vacancy's_neighbours_Å": ["O–O 2.73 → 2.73 (2.53 in the perfect crystal)", "O–O 2.75 → 2.75 (2.53 in the perfect crystal)", "O–O 2.80 → 2.80 (2.57 in the perfect crystal)", "O–O 2.84 → 2.85 (2.65 in the perfect crystal)", "O–O 2.96 → 2.96 (2.65 in the perfect crystal)", "O–O 2.95 → 2.98 (2.79 in the perfect crystal)"], "columns": "atom | place at x = 0, in Å from the defect's middle | move to x = 1, in Å | moments at x = 0 and 1, in μB | Bader charges likewise", "nearest_atoms": ["O1 | 0.35 -2.10 -0.88 | -0.02 -0.03 0.01 | 0.00 0.01 | -1.28 -1.28", "O2 | 2.79 0.97 0.90 | 0.33 0.06 0.12 | 0.00 0.06 | -1.44 -1.47", "O3 | -0.10 -1.17 1.88 | -0.02 0.01 0.03 | 0.00 0.01 | -1.29 -1.29", "Hf2 | 1.54 -0.24 2.15 | -0.03 0.09 -0.12 | 0.00 0.32 | 2.72 2.51", "O4 | -1.60 1.03 -1.68 | 0.00 0.01 -0.01 | 0.00 0.00 | -1.34 -1.34", "O5 | -2.08 1.14 1.12 | -0.01 0.01 0.00 | 0.00 0.00 | -1.34 -1.34", "O6 | -2.63 -1.78 1.00 | -0.01 0.00 0.00 | 0.00 0.00 | -1.36 -1.36", "O7 | -2.14 -1.70 -1.91 | 0.00 0.00 0.00 | 0.00 0.00 | -1.36 -1.36", "O8 | 1.26 1.31 -2.35 | 0.03 0.05 -0.04 | 0.00 0.01 | -1.37 -1.38", "O9 | 0.29 3.03 -0.76 | 0.00 0.04 -0.02 | 0.00 0.01 | -1.37 -1.38", "O10 | 0.45 1.42 2.69 | 0.01 0.04 0.00 | 0.00 0.01 | -1.38 -1.38", "Hf3 | 4.21 -0.56 -0.15 | 0.02 0.01 0.01 | 0.00 0.02 | 2.76 2.76", "O11 | 2.74 0.92 3.66 | -0.01 0.01 0.01 | 0.00 0.00 | -1.42 -1.42", "Hf4 | 3.78 2.49 2.48 | 0.02 -0.01 0.00 | 0.00 0.01 | 2.76 2.76", "O12 | 2.27 -1.59 3.50 | 0.00 0.01 -0.05 | 0.00 0.01 | -1.40 -1.41", "O13 | 3.11 3.62 -1.77 | 0.00 -0.01 0.01 | 0.00 0.02 | -1.40 -1.41"]}, "curves_in_HSE06": {"columns": "x | Q in u½Å | the cell's energy in eV above its own minimum, of v_Hf–v_O(-2) | of v_Hf–v_O(-3). Brackets mark a point that the curve leaves out, as one charge's electrons are changing their state there or before it, and a dash one that wasn't obtained.", "points": ["-1.41 | -5.48 | 2.616 | –", "-1.05 | -4.09 | 1.412 | –", "-0.70 | -2.71 | 0.608 | –", "-0.34 | -1.33 | 0.144 | (1.091)", "0.00 | 0.00 | 0.000 | (0.926)", "0.25 | 0.97 | 0.075 | 0.608", "0.50 | 1.94 | 0.296 | 0.285", "0.75 | 2.91 | 0.664 | 0.074", "1.00 | 3.89 | 1.178 | 0.000", "1.35 | 5.23 | 2.134 | 0.153", "1.68 | 6.53 | 3.333 | 0.612", "2.02 | 7.84 | 4.812 | 1.411", "2.37 | 9.19 | 6.616 | 2.609"]}, "host_crystal": {"primitive_cell_Å": ["5.1136 0.0000 -0.0068", "0.0000 5.1816 0.0000", "-0.8647 0.0000 5.2237"], "supercell_matrix": [[-1, 2, -1], [1, 2, 1], [2, -1, -1]], "nearest_image_Å": 12.4, "means_over_directions_in_r²SCAN": {"optical_permittivity": 4.55, "static_permittivity": 17.6, "mean_longitudinal_optical_phonon_meV": 83}, "masses_of_one_band_and_valley_in_HSE06": {"electron": {"density_of_states": 1.6, "harmonic_mean": 1.3}, "hole": {"density_of_states": 3.1, "harmonic_mean": 2.7}}}, "notes_on_the_results": {"notes_with_values_in_HSE06_unless_they_name_another_method": ["This v_Hf–v_O(-3) lies 0.09 eV above the lowest that was found at that charge, and so is metastable. The level between the two charges' lowest states is at 5.17 eV from the valence band's edge."]}, "run_times": ["HSE06 relaxation and search for lower electronic states in our DFT code, 4 runs (142 atoms): 27 to 43 s each on one H100.", "HSE06 in our DFT code: both charges' relaxations, the points of both curves, and the searches for lower electronic states (142 atoms): 209 s on one H100.", "HSE06 relaxation of the perfect supercell, and band edges in the primitive cell, in our DFT code (144 atoms): 19 s on one H200.", "HSE06 electron–phonon couplings with the band edges in our DFT code (142 atoms): 115 s on one H100.", "DD-r²SCAN in our DFT code: both charges' relaxations, the points of both curves, and the searches for lower electronic states (142 atoms): 264 s on one H100.", "DD-r²SCAN relaxation of the perfect supercell, and band edges in the primitive cell, in our DFT code (144 atoms): 17 s on one H200.", "HISS in our DFT code: both charges' relaxations, the points of both curves, and the searches for lower electronic states (142 atoms): 251 s on one H100.", "HISS relaxation of the perfect supercell, and band edges in the primitive cell, in our DFT code (144 atoms): 49 s on one H200.", "r²SCAN in our DFT code: both charges' relaxations, the points of both curves, and the searches for lower electronic states (142 atoms): 1,301 s on 32 vCPUs (AMD EPYC 9755).", "r²SCAN relaxation of the perfect supercell, and band edges in the primitive cell, in our DFT code (144 atoms): 20 s on 32 vCPUs (AMD EPYC)."]}